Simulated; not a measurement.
{"formula": "Cs2OsBr6", "space_group": "Fm-3m", "property": "band gap", "method": {"name": "HSE06, without phonons or spin–orbit coupling", "program": "dft", "known_error": "In our one test on a magnet of a 4d or 5d metal HSE06's gap was about 2 eV wider than the measured one, and in 44 magnetic insulators of 3d metals it missed by 0.7 eV on average."}, "notes": ["The least direct gap is taken within one spin.", "HSE06's band edges were sought on its k-mesh, at points where the ground state's bands lie at or near their edges, and where its own levels pointed to a narrower gap. So a place that symmetry doesn't fix is usually taken from those bands, and is only rough.", "HSE06 with spin–orbit coupling isn't set up here for magnets.", "Spin–orbit coupling, which is left out, may change this gap.", "Coordinates of k are in the reciprocal axes of the conventional cell.", "The remaining notes are on the crystal's structure and ground state.", "r²SCAN+rVV10 can choose the wrong magnetic order, or give one to a crystal that really has none."], "caution": "The crystal's structure or ground state is in some doubt; see the notes after the results.", "values": {"band_gap_eV": 1.41, "gap_type": "indirect", "valence_top_at": "near k = (0.9, 0.5, 0.05)", "conduction_bottom_at": "Γ", "least_direct_gap_eV": 1.53, "least_direct_gap_at": "near k = (0.57, 0.29, 0.29)", "band_gap_with_spin_orbit_eV": null}, "structure": {"cell": {"a": 10.579}, "sites": [["Cs", "8c", 0.25, 0.25, 0.25], ["Os", "4a", 0, 0, 0], ["Br", "24e", 0.2362, 0, 0]], "relaxed_in": "r²SCAN+rVV10", "starting_structure": "a calculated one, made by putting other elements into a structure from the Materials Project or the Crystallography Open Database and relaxing it with the learned potential PET-OMat"}, "ground_state": {"method": "r²SCAN+rVV10", "program": "dft", "energy_above_hull_meV_per_atom": 0, "band_gap_eV": 0.33, "magnetic_order": "ferromagnetic"}, "notes_on_the_results": {"notes": ["Both edges belong to the minority spin.", "The remaining notes are on the crystal's structure and ground state.", "The ground state leaves out spin–orbit coupling, which is strong on Os, and can change or remove the moments, and with them the order and any gap.", "By the formula's charges, its Os has four 5d electrons, and in an octahedron spin–orbit coupling usually leaves such an ion with no moment (J = 0). So the real crystal may well have no moments on Os, and no order of them. In our tests K₂OsBr₆ and Ba₂YIrO₆ kept their moments even with the coupling, though both are really non-magnetic (Warzanowski et al., doi:10.1103/PhysRevB.108.125120, 2023; and Hammerath et al., arXiv:1707.06027, 2017)."]}, "run_times": {"this_property": ["HSE06 single point with band energies (9 atoms, 3×3×3 k-mesh, bands at 5 k-points, spin-polarised): 31 s on 16 vCPUs (Intel Xeon)."]}}